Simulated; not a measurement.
{"formula": "Ba3Ag2Au3", "space_group": "Cmcm", "property": "orbital make-up of the electronic states", "method": {"name": "r²SCAN, with Löwdin's projections of the states", "program": "our DFT code", "known_error": "In our tests on 61 crystals, our DFT code and VASP agreed within 0.05 eV on a centre and 1 point on a share nine times in ten, but another choice of orbitals often changes a share by 10 to 60% of itself, and typically moves a centre by 0.1 eV, or by 0.3 for an early metal's d and 0.7 for a metal's p."}, "notes": ["Our DFT code projects the states on free atoms' orbitals, made orthogonal by Löwdin's method, and our own script averages over energy, so counts and shares are approximate.", "A shell's centre is the mean energy of the middle 80% of its filled states, over all its element's atoms, and its marks are the means around their 10% and 90% points. Its count includes its share of the bonds, so a formally empty shell has one too.", "Energies are from the Fermi level, and states are counted down to −12 eV, or −17 for Ba 5p. A shell may have gaps between its marks, so its centre is a mean and needn't be a level. Weight in a distant band can pull a mark far out, and the centre too.", "Densities of states are of both spins, and are converged to about 5%, except beside narrow peaks and in dips. Those at the Fermi level are averaged over about 0.1 eV, so beside a steep edge they take in its tail.", "The empty d shell of Ba is projected on for the shares, and not for the counts.", "The d shell of Ba is wide enough to take in part of the neighbours' states, so its weight at the Fermi level can be too high.", "These states are calculated without spin–orbit coupling, which would split Au 5d and Ba 5p."], "caution": "Some of these results are doubtful; see the notes after them.", "structure": {"cell": {"a": 4.793, "b": 11.913, "c": 16.916}, "sites": [["Ba", "4c", 0, 0.1075, 0.25], ["Ba", "8f", 0, 0.3845, 0.0933], ["Ag", "8f", 0, 0.3187, 0.612], ["Au", "4c", 0, 0.8185, 0.25], ["Au", "8f", 0, 0.0959, 0.0498]], "relaxed_in": "r²SCAN", "starting_structure": "a calculated one from the Alexandria database"}, "values": {"filled_shells": {"Ba 5p": {"electrons_per_atom": 6.0, "centre_eV": -14.18, "lower_mark_eV": -14.4, "upper_mark_eV": -14.0}, "Ag 4d": {"electrons_per_atom": 9.9, "centre_eV": -4.98, "lower_mark_eV": -5.7, "upper_mark_eV": -3.8}, "Au 5d": {"electrons_per_atom": 9.8, "centre_eV": -4.43, "lower_mark_eV": -5.5, "upper_mark_eV": -3.6}}, "states_at_the_fermi_level_per_eV_per_atom": 0.41, "mean_states_per_eV_per_atom_in_ranges_from_the_fermi_level": {"−1.5 to 0 eV": 0.31, "−0.3 to 0 eV": 0.43, "0 to 0.3 eV": 0.41, "0 to 1.5 eV": 0.73}, "shares_at_the_fermi_level_percent": {"Ba 5d": 52, "Au 5d": 3, "Ag 4d": 2, "the rest": 42}, "states_at_the_fermi_level_per_eV_per_atom_of_its_element": {"Ba 5d": 0.57, "Ag 4d": 0.027, "Au 5d": 0.037}}, "ground_state": {"method": "r²SCAN", "program": "our DFT code", "energy_above_hull_meV_per_atom": 16, "magnetic_order": "none"}, "notes_on_the_results": {"notes": ["Within 1.5 eV of the Fermi level the density of states, per eV and atom and averaged over about 0.1 eV, is highest (1.07) at the upper end of that range. Within 1.5 eV of the Fermi level it is lowest (0.22) at −0.75 eV.", "The rest of the states lies in shells that aren't named, such as most elements' outer s, or in no orbital, as between the atoms. At the Fermi level it is so large that the named shells are a poor description. Most metals' empty p shells aren't projected on, so their neighbours' counts and shares take in part of that weight."]}, "run_times": {"this_property": ["Our DFT code, r²SCAN single point with density of states, 2 runs (16 atoms, 192 k-points, 900-point k-mesh for the density of states): 60 s to 1.8 min each on 16 vCPUs.", "Of these, the runs added for the analysis of the shells (methods run: r²SCAN) used 16 vCPU-minutes.", "Of these, the runs added for the analysis of the Fermi level (methods run: r²SCAN) used 29 vCPU-minutes.", "A calculation may also rest on runs that weren't added for it."]}}